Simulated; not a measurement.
{"what": "The passage of one S atom through monolayer 1H-WS₂ with two S vacancies, one in each face and as close as they can be.", "series": ["Non-metal atoms through monolayer 1H-WS₂ with two S vacancies, one in each face and as close as they can be (the atom changes)", "S atoms through openings in monolayer 1H-WS₂ (the opening changes)", "S atoms through sheets with two chalcogen vacancies, one in each face and as close as they can be (the sheet changes)"], "method": "Plane-wave PAW DFT in VASP 6.6.1, with Gaussian smearing of 0.01 eV, and a correction of the energy for the cell's dipole. Structures, and every value that names no other method, are from r²SCAN+rVV10 on Γ alone, at its own lattice constant. Structures, paths and vibrations are on quicker settings (450 eV, coarser grids and softer datasets), and the values under energies are single points at 500 eV. At each minimum and top the next lower total moment was tried too. So was the next higher, if the free guest and the empty sheet have that much, if moments were opposed, or if the gap for turning a spin was under 1.2 eV. Where a low-lying state had two or more unpaired electrons on separate atoms, one start with those opposed was tried as well. The values of HSE06+D3(BJ), rev-vdW-DF2, RPBE+D3(0) are single points at those structures, from r²SCAN+rVV10's lowest spin state and any of another total within 0.4 eV, and not their own minima or saddles. D3 is added by the library dftd3, with no three-body term. Each value under energies includes the change that r²SCAN+rVV10 gave on a shifted 2×2 k-mesh. The periodic cell is neutral, with one guest, and the sheet free-standing, with no substrate or field. Spin is collinear, with no spin–orbit coupling. Energies are static, with no zero-point or thermal terms, except where they say so.", "search": "The learned potential PET-MAD-S 1.6 proposed the structures: it dropped the atom on up to ten spots of each face (or of one, where they're alike) and put it at 16 random places in the sheet, all within 2.4 Å of the defect's middle, and relaxed 5 ways through, of which 1 had its minima relaxed in DFT. The minima and tops given here were then relaxed in r²SCAN+rVV10, with every atom free and the cell fixed, by our own optimiser. A hop's images were roughly relaxed across it, each with a spring to its proposed place, and its saddle was then converged with no spring. A saddle's order was tested only in the guest's own vibrations. The atom was also dropped into the widest channel in r²SCAN+rVV10 itself, and straight over the potential's best landing if that lay within the sheet and no other drop had reached it. The path is the lowest over all those hops, which may be joined through copies by symmetry. Hops that looked far lower than the highest weren't climbed. No path was tried on which the atom stays behind in place of one of the sheet's, or carries one away, so a lower route may exist.", "lab_check": "This kind missed its only measured barrier: r²SCAN+rVV10 gives 4.2 eV for H through flat graphene, four times the 1.0 eV that one lab infers for it (Sun et al., arXiv:1912.09220), perhaps of another process. H's binding to graphene is within 3% of a value inferred from its lifetime on graphite, and Si's bond in graphene's vacancy within 4% of its imaged length. Six of seven observed sites or moments are right. The exception is H on h-BN, which is seen on B in a thin film, and here rests unbonded. Nothing is checked for the chalcogenides, or for a barrier at a defect.", "known_errors": "The search can miss a lower path or minimum. Two random cases that were searched again, harder and from another seed, gave the same within 1 meV, which is too few to say how often. The cell's size is still untested for atoms. The other functionals are at the main one's lattice constant, so part of their spread is strain. In graphene and h-BN, RPBE gains about 0.8 eV for each Å by which the sheet's bonds lengthen in all, which can be most of a low barrier, and rev-vdW-DF2 a third of that. ", "definitions": "A minimum counts if the guest has pulled none of the sheet's atoms from its place and lies within 3.2 Å of the defect's axis, or else only where no other was found. A landing is the lowest such one that an atom dropped from that side relaxed into, which can lie within the sheet, or any lower one on the paths at over 2.1 Å from the middle on that side, if the way from there has the same top. A barrier is the path's top over that landing, so it leaves out the energy to get away again afterwards. The binding energy is the free atom's and the empty sheet's, less that of the deepest minimum that counts, which needn't lie on the path. A height is over the sheet's middle plane, as that lies about the atom.", "empty_sheet": {"cell": "W27S52", "lattice_constant_A": 3.175, "faces_are_alike": true, "widest_straight_channel_radius_to_the_nuclei_A": 1.74, "cell_moment_muB": 0, "gap_between_the_cells_levels_at_Γ_eV": {"r²SCAN+rVV10": 1.37, "HSE06+D3(BJ)": 1.82}, "about": "It was relaxed from the lowest form that an earlier search, in our DFT code, had found from starts near the plain cut. One whose atoms have hopped to other sites could be lower.", "largest_move_as_the_opening_relaxed_A": 0.2}, "free_atom_moment_muB": {"r²SCAN+rVV10": 2.0, "HSE06+D3(BJ)": 2.0, "rev-vdW-DF2": 2.0, "RPBE+D3(0)": 2.0}, "outcome": "In r²SCAN+rVV10 the top lies 2.7 eV under the free atom, so the barrier and any rate are only those of moving between two bound sites, and not of getting free. In r²SCAN+rVV10 the cell's moment is 0 μB at the upper landing and 2 at the top, so the barrier assumes that the spin changes freely on the way. In r²SCAN+rVV10 the opening holds the atom 4.1 eV more tightly than the perfect sheet's face does, so getting away costs more than passing. The guest is one of the sheet's own elements, so it can fill an empty site, or change places with one of the sheet's atoms. Only its own passage was searched, and such an exchange may be far easier, so no rate is given.", "energies": {"barrier_from_above_eV": {"r²SCAN+rVV10": 3.27, "HSE06+D3(BJ)": 3.16, "rev-vdW-DF2": 3.48, "RPBE+D3(0)": 3.43}, "binding_energy_eV": {"r²SCAN+rVV10": 5.93, "HSE06+D3(BJ)": 6.38, "rev-vdW-DF2": 5.96, "RPBE+D3(0)": 5.56}, "top_over_the_free_atom_eV": {"r²SCAN+rVV10": -2.66, "HSE06+D3(BJ)": -3.23, "rev-vdW-DF2": -2.48, "RPBE+D3(0)": -2.13}, "deepest_minimum_over_an_adatom_on_the_perfect_sheet_eV": {"r²SCAN+rVV10": -4.08, "HSE06+D3(BJ)": -4.45, "rev-vdW-DF2": -3.98, "RPBE+D3(0)": -3.7}, "top_over_an_adatom_on_the_perfect_sheet_eV": {"r²SCAN+rVV10": -0.81, "HSE06+D3(BJ)": -1.3, "rev-vdW-DF2": -0.5, "RPBE+D3(0)": -0.27}}, "agreement": {"barrier_from_above": "The 4 functionals span 0.32 eV (10% of r²SCAN+rVV10's value), and agree on the sign.", "binding_energy": "The 4 functionals span 0.82 eV (14% of r²SCAN+rVV10's value), and agree on the sign.", "top_over_the_free_atom": "The 4 functionals span 1.10 eV (41% of r²SCAN+rVV10's value), and agree on the sign."}, "the_guest's_vibrations_per_cm": {"about": "Harmonic, and negative where imaginary. The sheet is held still, so the top's lowest, which is taken as the one along the path, can be real. Those under about 100, or 200 for H, are within the noise.", "at_the_landing_from_above": [330, 341, 382], "at_the_top": [-172, 517, 518]}, "what_zero_point_energy_would_add_to_the_barrier_eV": 0.0, "landing_from_above": {"height_A": 1.66, "nearest_neighbours_A": {"W": [2.38, 2.38, 2.38]}, "moment_in_the_guest's_paw_sphere_muB": 0.0, "guest_bader_charge_e": -0.72, "largest_move_of_a_sheet_atom_A": 0.14, "cell_moment_muB": 0, "gap_between_the_cells_levels_at_Γ_eV": {"r²SCAN+rVV10": 1.48, "HSE06+D3(BJ)": 1.93}}, "top_of_the_path": {"height_A": 0.0, "nearest_neighbours_A": {"W": [2.21, 2.21, 2.21]}, "moment_in_the_guest's_paw_sphere_muB": 0.09, "guest_bader_charge_e": -0.89, "largest_move_of_a_sheet_atom_A": 0.57, "sheet_bonds_opened": ["W–W from 2.83 to 3.82 Å", "W–W from 2.83 to 3.82 Å", "W–W from 2.83 to 3.82 Å"], "cell_moment_muB": {"r²SCAN+rVV10": 2.0, "HSE06+D3(BJ)": 2.0, "rev-vdW-DF2": 2.0, "RPBE+D3(0)": 2.0}, "gap_between_the_cells_levels_at_Γ_eV": {"r²SCAN+rVV10": 1.05, "HSE06+D3(BJ)": 1.65}, "energy_of_deforming_the_sheet_alone_eV": 4.29}, "path": {"about": "From above to below, in r²SCAN+rVV10 on the quicker settings and the coarser mesh. Energies count from the landing from above, and the images' include the smearing's entropy. Images are only roughly relaxed, on springs, and can lie a few per cent over a saddle. Of two humps in a hop that mirror each other only one was climbed.", "steps": [{"minimum_eV": 0.0, "height_A": 1.66, "nearest_neighbours_A": {"W": [2.38, 2.38, 2.38]}}, {"hop": "climbed", "top_eV": 3.1, "images_height_A": [1.66, 1.24, 0.79, 0.0, -0.79, -1.25, -1.66], "images_eV": [0.0, 0.81, 2.55, 3.1, 2.55, 0.79, 0.0], "images_cell_moment_muB": [0.0, 0.0, 2.0, 2.0, 2.0, 0.0, 0.0]}, {"minimum_eV": 0.0, "height_A": -1.66, "nearest_neighbours_A": {"W": [2.38, 2.38, 2.38]}}], "crosses_this_far_from_the_axis_A": 0.0}, "structures": {"about": "Cartesian positions in Å, from r²SCAN+rVV10, of the guest and then of 24 of the sheet's atoms about its way.", "cell": [[14.286, 8.248, 0.0], [-14.286, 8.248, 0.0], [0.0, 0.0, 17.0]], "empty": ["W 3.12 -1.80 0.00", "W 1.42 0.82 0.00", "S 3.06 0.02 1.55", "S 3.06 0.02 -1.55", "W 4.72 0.92 0.00", "W -1.42 0.82 0.00", "W -3.15 3.63 0.00", "S -1.54 2.64 1.55", "S -1.54 2.64 -1.55", "W 0.00 3.61 0.00", "S 1.54 2.64 1.55", "S 1.54 2.64 -1.55", "W 3.15 3.63 0.00", "W -1.56 -4.54 0.00", "W -3.12 -1.80 0.00", "S -1.51 -2.66 1.55", "S -1.51 -2.66 -1.55", "W 1.56 -4.54 0.00", "W 0.00 -1.64 0.00", "S 1.51 -2.66 1.55", "S 1.51 -2.66 -1.55", "W -4.72 0.92 0.00", "S -3.06 0.02 1.55", "S -3.06 0.02 -1.55"], "landing_from_above": ["S 0.00 0.00 1.70", "W 3.14 -1.81 0.03", "W 1.52 0.88 0.09", "S 3.17 0.02 1.60", "S 3.08 0.00 -1.52", "W 4.74 0.92 0.00", "W -1.52 0.87 0.09", "W -3.17 3.65 0.00", "S -1.60 2.73 1.60", "S -1.54 2.66 -1.52", "W 0.00 3.63 0.03", "S 1.60 2.73 1.60", "S 1.54 2.66 -1.52", "W 3.16 3.65 0.00", "W -1.58 -4.56 0.00", "W -3.14 -1.82 0.03", "S -1.56 -2.75 1.60", "S -1.54 -2.66 -1.52", "W 1.57 -4.56 0.00", "W 0.00 -1.75 0.08", "S 1.56 -2.75 1.60", "S 1.54 -2.66 -1.52", "W -4.74 0.92 0.00", "S -3.17 0.02 1.60", "S -3.08 0.00 -1.52"], "top_of_the_path": ["S 0.00 0.00 0.00", "W 3.16 -1.82 0.00", "W 1.91 1.10 0.00", "S 3.24 0.00 1.61", "S 3.24 0.00 -1.60", "W 4.83 0.90 0.00", "W -1.91 1.10 0.00", "W -3.19 3.73 0.00", "S -1.62 2.81 1.61", "S -1.62 2.81 -1.60", "W 0.00 3.65 0.00", "S 1.62 2.81 1.61", "S 1.62 2.81 -1.60", "W 3.19 3.74 0.00", "W -1.64 -4.63 0.00", "W -3.16 -1.82 0.00", "S -1.62 -2.81 1.61", "S -1.62 -2.81 -1.60", "W 1.64 -4.63 0.00", "W 0.00 -2.21 0.00", "S 1.62 -2.81 1.61", "S 1.62 -2.81 -1.60", "W -4.83 0.90 0.00", "S -3.24 0.00 1.61", "S -3.24 0.00 -1.60"]}, "run_times": ["r²SCAN+rVV10 relaxations of the perfect sheet's unit in VASP, at eight lattice constants (3 atoms): 508 s on 32 vCPUs (AMD EPYC).", "r²SCAN+rVV10 relaxation in VASP, with any trials of other spin states, 6 runs (79 to 80 atoms): 313 to 9,789 s each on 32 vCPUs (AMD EPYC, Intel Xeon).", "a search for resting places and paths, by the learned potential PET-MAD-S 1.6 (80 atoms): 938 s on 8 vCPUs (AMD EPYC).", "r²SCAN+rVV10 relaxation of one image across its path, in VASP, 6 runs (80 atoms): 2,555 to 5,656 s each on 16 vCPUs (AMD EPYC).", "r²SCAN+rVV10 search for a saddle in VASP, with the guest's vibrations and any trials of other spin states there (80 atoms): 4,055 s on 32 vCPUs (AMD EPYC).", "single points in VASP, with any trials of other spin states, by r²SCAN+rVV10, rev-vdW-DF2, RPBE+D3(0), 3 runs (79 to 80 atoms): 3,102 to 10,792 s each on 16 vCPUs (AMD EPYC, Intel Xeon).", "single points in VASP, with any trials of other spin states, by r²SCAN+rVV10, HSE06+D3(BJ), 3 runs (79 to 80 atoms): 2,328 to 25,643 s each on 32 vCPUs (AMD EPYC).", "single points in VASP, with any trials of other spin states, by r²SCAN+rVV10 (79 atoms): 6,328 s on 16 vCPUs (AMD EPYC).", "the guest's vibrations by finite differences, in r²SCAN+rVV10, in VASP (80 atoms): 1,351 s on 16 vCPUs (AMD EPYC).", "single points in VASP, with any trials of other spin states, by r²SCAN+rVV10, rev-vdW-DF2, RPBE+D3(0) (1 atoms): 843 s on 8 vCPUs (AMD EPYC).", "single points in VASP, with any trials of other spin states, by r²SCAN+rVV10, HSE06+D3(BJ) (1 atoms): 523 s on 8 vCPUs (AMD EPYC).", "single points in VASP, with any trials of other spin states, by r²SCAN+rVV10 (1 atoms): 139 s on 8 vCPUs (AMD EPYC)."]}